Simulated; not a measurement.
{"formula": "AgFeO2", "space_group": "P6_3/mmc", "property": "surface energy and band edges", "of": {"face": "(1 0 -1 1)", "termination": "half a plane of Fe, with O at 0.64 Å beneath it as cut"}, "method": {"name": "r²SCAN+U (U = 2.5 eV on Fe) on a slab, with HSE06 for the band edges that are marked so", "program": "dft", "known_error": "Magnets with a gap are untested, and on ten faces of other crystals ionisation energies were on average 0.8 eV too low in r²SCAN and 0.4 eV off in HSE06, and up to 1.7 and 1.1 too low. No slab in those tests had a U."}, "notes": ["The slab was started in the crystal's magnetic order, and no other was tried at the face.", "The band edges are the crystal's own, and leave out the face's states in the gap.", "The moments are sizes, for each element's outermost atoms, however deep those lie. Each is within a sphere whose radius is about 0.4 of its atom's shortest bond, so a change in that bond at the face changes the value by that alone.", "The cut leaves half of one plane on each side, and a face that ends in a whole plane can have very different values.", "With a U, the d or f electrons at a face may have several states, and no other was sought.", "The slab is bare and stoichiometric. A learned potential (PET-OMat) chose its cut and starting positions, from which r²SCAN+U relaxed it, with its middle held. A reconstruction may have been missed.", "The remaining notes are on the crystal's structure and ground state.", "In our tests on oxides, the gap in r²SCAN with a U missed measured ones by 0.5 eV on average, and was about as often too wide as too narrow.", "r²SCAN+U can choose the wrong magnetic order, or give one to a crystal that really has none."], "caution": "Some of these results are doubtful; see the notes after them.", "structure": {"cell": {"a": 3.043, "c": 12.448}, "sites": [["Ag", "2c", "1/3", "2/3", 0.25], ["Fe", "2a", 0, 0, 0], ["O", "4f", "1/3", "2/3", 0.0823]], "relaxed_in": "r²SCAN+U (U = 2.5 eV on Fe)", "starting_structure": "a calculated one from the Materials Project", "slab": {"atoms": 192, "thickness_A": 15.5, "surface_cell": {"a": 12.19, "b": 12.81, "gamma": 83.2}}}, "values": {"surface_energy_J_per_m2": 1.13, "ionisation_energy_eV": 4.84, "electron_affinity_eV": 3.18, "ionisation_energy_hse06_eV": 5.33, "electron_affinity_hse06_eV": 2.78, "gap_at_face_eV": 1.39, "empty_surface_states_below_conduction_bottom_eV": 0.26, "tensile_surface_stress_averaged_over_directions_N_per_m": 0.1, "outer_atoms_move_out_from_slab_middle_A": {"Fe": -0.41}, "moment_within_spheres_of_topmost_atoms_μB": {"Fe": 3.49}, "their_moment_within_spheres_in_the_crystal_μB": {"Fe": 4.01}}, "ground_state": {"method": "r²SCAN+U", "program": "dft", "energy_above_hull_meV_per_atom": 0, "magnetic_order": "antiferromagnetic"}, "notes_on_the_results": {"notes": ["The cut breaks 12.9 Fe–O (2.03 Å) bonds per nm², besides 10.3 Ag–Ag (3.04 to 3.05 Å) contacts, for the two new faces together.", "Another cut of this face, which the learned potential puts about as low or lower, wasn't calculated to the end or failed a check.", "The remaining notes are on the crystal's structure and ground state.", "In its magnetic order, a distortion strains the crystal by up to 0.2%, which is averaged out in the structure that is given."]}, "run_times": {"this_property": ["The learned potential PET-OMat, first guess at the structure, which DFT may not use (32 atoms): 10 s on 4 vCPUs (Intel Xeon).", "The learned potential PET-OMat, screening and relaxations of candidate slabs, 6 runs: from 12 s (at most 96 atoms) to 5.0 min (at most 170 atoms, 5 faces) on 16 vCPUs, summing to 12 min.", "r²SCAN+U relaxation in a fixed cell, 10 runs (spin-polarised, cell with vacuum): from 39 s (32 atoms, 12 k-points, 5 steps) to 15 min (192 atoms, 4 k-points, 7 steps) on 16 vCPUs (AMD EPYC), summing to 59 min.", "r²SCAN+U single point, 18 runs (spin-polarised): from 16 s (32 atoms, 42 k-points) to 9.7 min (128 atoms, 9 k-points, cell with vacuum) on 16 vCPUs (AMD EPYC), summing to 49 min.", "r²SCAN+U single point (32 atoms, 4 k-points, spin-polarised, cell with vacuum): 31 s on 4 vCPUs (AMD EPYC).", "r²SCAN+U single point (192 atoms, 9 k-points, spin-polarised, cell with vacuum): 11 min on 32 vCPUs (AMD EPYC).", "r²SCAN+U single point with band energies, 4 runs (spin-polarised, cell with vacuum): from 2.6 min (64 atoms, 14 k-points, bands at 23 k-points) to 17 min (192 atoms, 4 k-points, bands at 12 k-points) on 16 vCPUs (AMD EPYC), summing to 43 min.", "r²SCAN+U single point with band energies (32 atoms, 24 k-points, bands at 1 k-point, spin-polarised): 40 s on 4 vCPUs (Intel Xeon).", "r²SCAN+U single point with band energies (192 atoms, 9 k-points, bands at 14 k-points, spin-polarised, cell with vacuum): 19 min on 32 vCPUs (AMD EPYC).", "HSE06 single point with band energies (32 atoms, 24 k-points, bands at 6 k-points, spin-polarised): 95 s on 32 vCPUs (AMD EPYC).", "HSE06 single point, 4 runs (spin-polarised, cell with vacuum): from 71 s (32 atoms, 4 k-points) to 8.9 min (128 atoms, 2 k-points) on 16 vCPUs (AMD EPYC), summing to 23 min.", "HSE06 single point (128 atoms, 4 k-points, spin-polarised, cell with vacuum): 21 min on 32 vCPUs (Intel Xeon).", "Together these used 77 vCPU-hours.", "These runs were for 5 cuts of its faces together."]}}